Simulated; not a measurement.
{"series": "Loss of OiPr from M(NMe2)3(OiPr) as a radical, in the gas", "what_changes": "the central atom, M", "about": "These values are gathered from the members' own records, and the series may have further members that aren't given here. A pair of members is compared in the methods that have both. The methods disagree on it if two put it in opposite orders, each by more than any stated margin, and it's otherwise too close to tell if one is within that margin. Signs are counted likewise. A percentage is null where the mean size is within the margin. Agreement between methods doesn't show that they're right.", "quantities": [{"quantity": "the reaction's enthalpy at 298 K, in kJ/mol", "methods_and_checks": [{"for": ["Ti(NMe2)3(OiPr)", "Zr(NMe2)3(OiPr)", "Hf(NMe2)3(OiPr)"], "about": "Single points, in Gaussian bases, on PBE0-D3(BJ) structures, with shared vibrational and spin–orbit terms. CCSD(T) is in a triple-zeta basis, with MP2's correction to quadruple zeta. A member may never have been made. The check that follows covers only the members that are marked as within it. On 30 measured transition metals' bond enthalpies (nearly all to F, Cl or methyl, and none of them to Zr or Hf), ωB97M-V is off by a mean of 18 kJ/mol (4.8%), and passes the marks that were set beforehand."}, {"for": ["Si(NMe2)3(OiPr)", "Ge(NMe2)3(OiPr)", "Sn(NMe2)3(OiPr)"], "about": "Single points, in Gaussian bases, on PBE0-D3(BJ) structures, with shared vibrational and spin–orbit terms. CCSD(T) is in a triple-zeta basis, with MP2's correction to quadruple zeta. A member may never have been made. The check that follows covers only the members that are marked as within it. On 36 measured main-group bond enthalpies (nearly all to H, halogens or alkyls, and none of them to Ga or In), ωB97M-V is off by a mean of 10 kJ/mol (3.1%), and passes the marks that were set beforehand."}], "members": [{"member": "Ti(NMe2)3(OiPr)", "note": "ωB97M-V's reaction energy is 37 kJ/mol below CCSD(T)'s 479 (both electronic), so the main value is unsure.", "ωB97M-V": 431.5, "PBE0-D3(BJ)": 427.4, "r²SCAN-D4": 442.1, "ωB97M(2)": 457.9, "CCSD(T)": 468.2}, {"member": "Zr(NMe2)3(OiPr)", "ωB97M-V": 492.2, "PBE0-D3(BJ)": 469.4, "r²SCAN-D4": 464.5, "ωB97M(2)": 494.8, "CCSD(T)": 496.7}, {"member": "Hf(NMe2)3(OiPr)", "ωB97M-V": 515.9, "PBE0-D3(BJ)": 491.2, "r²SCAN-D4": 487.5, "ωB97M(2)": 518.7, "CCSD(T)": 525.1}, {"member": "Si(NMe2)3(OiPr)", "ωB97M-V": 521.4, "PBE0-D3(BJ)": 484.4, "r²SCAN-D4": 476.4, "ωB97M(2)": 519.2, "CCSD(T)": 521.7}, {"member": "Ge(NMe2)3(OiPr)", "ωB97M-V": 383.8, "PBE0-D3(BJ)": 359.2, "r²SCAN-D4": 342.0, "ωB97M(2)": 392.7, "CCSD(T)": 397.6}, {"member": "Sn(NMe2)3(OiPr)", "ωB97M-V": 318.8, "PBE0-D3(BJ)": 288.7, "r²SCAN-D4": 266.7, "ωB97M(2)": 323.7, "CCSD(T)": 325.1}], "agreement": {"margin": 4.0, "all methods": {"on_each_member's_sign": {"agree": 6, "disagree": 0}, "on_each_pair's_order": {"agree": 14, "disagree": 1}}, "PBE0-D3(BJ) against ωB97M-V": {"on_each_member's_sign": {"agree": 6, "disagree": 0}, "on_each_pair's_order": {"agree": 14, "disagree": 1}, "mean_difference": -23.9, "mean_absolute_difference_as_percent_of_the_mean_size": 5.4, "mean_absolute_difference_in_changes_between_members_as_percent_of_their_mean_size": 12.7}, "r²SCAN-D4 against ωB97M-V": {"on_each_member's_sign": {"agree": 6, "disagree": 0}, "on_each_pair's_order": {"agree": 14, "disagree": 1}, "mean_difference": -30.7, "mean_absolute_difference_as_percent_of_the_mean_size": 7.7, "mean_absolute_difference_in_changes_between_members_as_percent_of_their_mean_size": 25.8}, "ωB97M(2) against ωB97M-V": {"on_each_member's_sign": {"agree": 6, "disagree": 0}, "on_each_pair's_order": {"agree": 14, "disagree": 0, "too_close_to_tell": 1}, "mean_difference": 7.23, "mean_absolute_difference_as_percent_of_the_mean_size": 1.8, "mean_absolute_difference_in_changes_between_members_as_percent_of_their_mean_size": 11.2}, "CCSD(T) against ωB97M-V": {"on_each_member's_sign": {"agree": 6, "disagree": 0}, "on_each_pair's_order": {"agree": 14, "disagree": 0, "too_close_to_tell": 1}, "mean_difference": 11.8, "mean_absolute_difference_as_percent_of_the_mean_size": 2.7, "mean_absolute_difference_in_changes_between_members_as_percent_of_their_mean_size": 14.5}}}, {"quantity": "the length of the bond that breaks, in Å", "methods_and_checks": ["Relaxed in PBE0-D3(BJ), in the DFT code. On 33 measured gas-phase bond lengths, PBE0-D3(BJ) is off by a mean of 0.009 Å (0.5%), and passes the marks that were set beforehand."], "members": [{"member": "Ti(NMe2)3(OiPr)", "PBE0-D3(BJ)": 1.805}, {"member": "Zr(NMe2)3(OiPr)", "PBE0-D3(BJ)": 1.945}, {"member": "Hf(NMe2)3(OiPr)", "PBE0-D3(BJ)": 1.93}, {"member": "Si(NMe2)3(OiPr)", "PBE0-D3(BJ)": 1.646}, {"member": "Ge(NMe2)3(OiPr)", "PBE0-D3(BJ)": 1.774}, {"member": "Sn(NMe2)3(OiPr)", "PBE0-D3(BJ)": 1.97}]}]}